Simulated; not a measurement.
{"formula": "P3N5", "space_group": "C2/c", "property": "vacancy", "of": {"defect": "N vacancy", "site": ["N", "4a", 0, 0, 0], "charge": 0}, "method": {"name": "r²SCAN supercell, relaxed in a fixed cell", "program": "dft", "known_error": "In 25 pure metals the vacancy's energy was 0.3 eV from the measured one on average and up to 1.1 eV off, and five vacancies other than O's in compounds with a gap were 0.2 to 1.1 eV too low; no alloy or metallic compound was checked, and of magnetic compounds only two oxides, whose O vacancies were 0.3 and 0.9 eV too high."}, "notes": ["It is in a supercell of 96 atoms that repeats every 11.0 Å.", "In the compound the chemical potential of N is at most its element's, and wherever it is lower, the vacancy costs less by as much.", "Only the neutral defect was calculated, though in a crystal with a gap a charged one may cost less.", "An element's sites are numbered in the order in which the structure lists them.", "The remaining notes are on the crystal's structure and ground state.", "A measured crystal that otherwise matches it is reported with a distortion to a lower symmetry, which the calculated one lacks.", "The gap in r²SCAN is typically 20 to 30% too narrow, by our tests."], "values": {"formation_energy_with_its_atom_put_in_its_element_eV": 2.58, "the_same_with_no_atom_moved_eV": 2.67, "element_as": "N₂ molecules", "change_of_net_moment_muB": 1.0}, "structure": {"cell": {"a": 8.132, "b": 5.863, "c": 9.182, "beta": 115.73}, "sites": [["P", "4e", 0, 0.4825, 0.25], ["P", "8f", 0.134, 0.204, 0.0551], ["N", "4a", 0, 0, 0], ["N", "8f", 0.1315, 0.3612, 0.1914], ["N", "8f", 0.1448, 0.3554, 0.9001]], "relaxed_in": "r²SCAN", "starting_structure": "a calculated one from the Materials Project"}, "ground_state": {"method": "r²SCAN", "program": "dft", "energy_above_hull_meV_per_atom": 0, "magnetic_order": "none"}, "notes_on_the_results": {"notes": ["Of the sites that DFT relaxed, the cheapest is N1.", "Relaxing moves the nearest atoms: 2 P by 0.01 Å inwards.", "The crystal's gap in r²SCAN is 4.15 eV, and the vacancy leaves 1.0 electrons in it, about 0.7 eV above the valence band, and 1.0 empty states in it, about 1.7 eV above the valence band. Further empty levels lie down to about 0.3 eV under the conduction band.", "A learned potential (PET-OMat) gave DFT its first guesses, and found no other low minimum by pushing the atoms around this vacancy. Also relaxed: N2, 0.33 eV higher (its largest move is N's 0.31 Å and its highest filled level lies about 1.0 eV above the valence band); N3 from the undistorted crystal, 1.38 eV higher (its largest move is N's 0.50 Å, its shortest new contact is P–P at 2.45 Å and its highest filled level lies about 0.7 eV above the valence band); N3 from its first guess, 1.62 eV higher (its largest move is P's 0.98 Å, its shortest new contact is N–P at 1.82 Å and its highest filled level lies about 1.8 eV above the valence band)."]}, "run_times": {"this_property": ["The learned potential PET-OMat, relaxations of a supercell with a vacancy (95 atoms, 3 defect positions): 3.2 min on 16 vCPUs (AMD EPYC).", "r²SCAN relaxation in a fixed cell, 11 runs (8 k-points): from 20 s (95 atoms, 6 steps) to 76 s (95 atoms, spin-polarised, 8 steps) on 16 vCPUs (AMD EPYC), summing to 8.7 min.", "r²SCAN single point, 14 runs (95 atoms, spin-polarised): from 23 s to 40 s (both of those: 8 k-points) on 16 vCPUs (AMD EPYC), summing to 7.8 min.", "r²SCAN single point, 2 runs (16 atoms): 7 s (108 k-points) and 11 s (48 k-points) on 4 vCPUs (AMD EPYC).", "Together these used 5.3 vCPU-hours.", "Its runs, timed or not, include those on the perfect crystal, but not any shared ones behind its element's energy."]}}